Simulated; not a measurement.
{"formula": "Li8Mn2Pa2O11", "space_group": "P1", "property": "orbital make-up of the electronic states", "method": {"name": "r²SCAN+U (U = 1.7 eV on Mn), with Löwdin's projections of the states", "program": "our DFT code", "known_error": "In our tests on eleven compounds of Cr to Ni, VASP's U, which acts on other orbitals than our DFT code's, gave the d states 1 to 9 points more of the valence edge, in one made the lowest empty state another band's, and moved the d states' centre up by up to 0.4 eV and the anion's p down by up to 0.6 in the five where those were compared, while another choice of orbitals often changes a share by 10 to 60% of itself."}, "notes": ["Our DFT code projects the states on free atoms' orbitals, made orthogonal by Löwdin's method, and our own script averages over energy, so counts and shares are approximate.", "A shell's centre is the mean energy of the middle 80% of its filled states, over all its element's atoms, and its marks are the means around their 10% and 90% points. Its count includes its share of the bonds, so a formally empty shell has one too.", "What a shell has below the lowest energy that is counted, as in the 2s bands of N, O and F, is left out, so its count can be short.", "Energies are from the valence-band top, and states are counted down to −12 eV. A shell may have gaps between its marks, so its centre is a mean and needn't be a level. Weight in a distant band can pull a mark far out, and the centre too.", "The U lowers the filled states of the shell that it acts on and raises the empty ones, so these figures depend on its size.", "In reality the 5f states of Pa are much changed by spin–orbit coupling and by correlation, which are left out, so their figures are only a rough guide.", "The shares of the highest filled and the lowest empty state are means over any states that are degenerate with them. Those within 0.3 eV can differ, since a flatter band nearby can outweigh that state.", "The rest of the states lies in shells that aren't named, such as most elements' outer s, or in no orbital, as between the atoms. Most metals' empty p shells aren't projected on, so their neighbours' counts and shares take in part of that weight.", "The d shell of Pa is wide enough to take in part of the neighbours' states, so its weight in the filled states can be too high.", "The remaining notes are on the crystal's structure and ground state.", "Few compounds of Pa have been made, so a missing competing phase is likelier than usual.", "In our tests on oxides of divalent Mn or Ni, the gap in r²SCAN with a U was mostly too narrow, by up to 1.8 eV.", "r²SCAN+U can choose the wrong magnetic order, or give one to a crystal that really has none."], "structure": {"cell": {"a": 5.168, "b": 5.59, "c": 9.254, "alpha": 94.81, "beta": 104.02, "gamma": 97.01}, "sites": [["Li", "1a", 0, 0, 0], ["Li", "1a", -0.0286, 0.4544, 0.5284], ["Li", "1a", 0.4223, 0.6643, 0.4683], ["Li", "1a", 0.4808, 0.8353, 0.046], ["Li", "1a", 0.4813, 0.2487, 0.9118], ["Li", "1a", 0.4943, 0.1492, 0.2744], ["Li", "1a", 0.4879, 0.6653, 0.7848], ["Li", "1a", 0.5166, 0.2915, 0.5939], ["Mn", "1a", -0.0171, 0.4914, 0.8334], ["Mn", "1a", 0.0092, 0.0309, 0.3265], ["Pa", "1a", 0.0055, 0.504, 0.1722], ["Pa", "1a", 0.9715, 0.974, 0.6577], ["O", "1a", 0.0892, 0.7693, 0.4668], ["O", "1a", 0.2059, 0.3531, 0.0284], ["O", "1a", 0.2227, 0.8511, 0.8544], ["O", "1a", 0.2232, 0.3369, 0.698], ["O", "1a", 0.2425, 0.8495, 0.1901], ["O", "1a", 0.2642, 0.3555, 0.3544], ["O", "1a", 0.7089, 0.6242, 0.6374], ["O", "1a", 0.7478, 0.1316, 0.467], ["O", "1a", 0.7337, 0.133, 0.7834], ["O", "1a", 0.7359, 0.6156, 0.9822], ["O", "1a", 0.7551, 0.1463, 0.1417]], "relaxed_in": "r²SCAN+U (U = 1.7 eV on Mn)", "starting_structure": "a calculated one from the Open Quantum Materials Database"}, "values": {"filled_shells": {"Mn 3d": {"electrons_per_atom": 5.2, "centre_eV": -2.96, "lower_mark_eV": -5.0, "upper_mark_eV": -0.5}, "Pa 6d": {"electrons_per_atom": 1.8, "centre_eV": -4.52, "lower_mark_eV": -5.4, "upper_mark_eV": -3.0}, "Pa 5f": {"electrons_per_atom": 1.6, "centre_eV": -2.99, "lower_mark_eV": -4.5, "upper_mark_eV": -1.7}, "O 2p": {"electrons_per_atom": 5.0, "centre_eV": -3.37, "lower_mark_eV": -5.0, "upper_mark_eV": -1.8}}, "shares_within_0.3_eV_of_the_valence_band_top_percent": {"O 2p": 46, "Mn 3d": 46, "Pa 5f": 3, "Pa 6d": 1, "the rest": 4}, "shares_within_0.3_eV_of_the_conduction_band_bottom_percent": {"Pa 5f": 81, "Pa 6d": 5, "Mn 3d": 3, "O 2p": 2, "the rest": 9}, "shares_of_the_highest_filled_state_percent": {"O 2p": 50, "Mn 3d": 44, "Pa 5f": 2, "Pa 6d": 1, "the rest": 3}, "shares_of_the_lowest_empty_state_percent": {"Pa 5f": 53, "Pa 6d": 9, "Mn 3d": 8, "O 2p": 3, "the rest": 27}}, "ground_state": {"method": "r²SCAN+U", "program": "our DFT code", "energy_above_hull_meV_per_atom": 68, "magnetic_order": "ferrimagnetic"}, "run_times": {"this_property": ["Our DFT code, r²SCAN+U single point with density of states (23 atoms, 75 k-points, 770-point k-mesh for the density of states, spin-polarised): 10 min on 16 vCPUs (Intel Xeon)."]}}